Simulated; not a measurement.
{"formula": "Au2AgGe", "space_group": "Fm-3m", "property": "Mössbauer parameters", "of": {"nucleus": "197Au"}, "method": {"name": "r²SCAN", "program": "dft", "known_error": "In our tests on ten salts, and no alloy, its splittings missed the measured ones by 0.4 mm/s on average, and by as much where they were small."}, "notes": ["The parameters are for atoms at rest. They are calculated with harder PAW data than usual. Velocities are for the γ ray of 77.3 keV.", "The values leave out spin–orbit coupling."], "structure": {"cell": {"a": 6.574}, "sites": [["Au", "8c", 0.25, 0.25, 0.25], ["Ag", "4a", 0, 0, 0], ["Ge", "4b", 0.5, 0.5, 0.5]], "relaxed_in": "r²SCAN", "starting_structure": "a calculated one from the Alexandria database"}, "values": {"sites": {"Au": {"isomer_shift_mm_per_s": null, "quadrupole_splitting_mm_per_s": 0}}}, "ground_state": {"method": "r²SCAN", "program": "dft", "energy_above_hull_meV_per_atom": 132, "magnetic_order": "none"}, "notes_on_the_results": {"notes": ["At Au the isomer shift comes out as +1.69 mm/s.", "By Löwdin's projections, Au's d orbitals hold 9.71 electrons. These counts move charge from anions to cations, so they compare only between sites with like neighbours, and to about 0.03 electron.", "The isomer shift is against a source in Pt, from the density at the nucleus by a straight line that is fitted to the measured shifts of 12 sites. It misses those by nearly a fifth of their range, so the shift isn't given as a value."]}, "run_times": {"this_property": ["r²SCAN single point with electric field gradients, 2 runs (4 atoms, 800 eV cutoff): 27 s (18×18×18 k-mesh) and 51 s (24×24×24 k-mesh) on 4 vCPUs (AMD EPYC).", "r²SCAN single point (4 atoms, 14×14×14 k-mesh): 10 s on 4 vCPUs (AMD EPYC).", "Together these used 5.9 vCPU-minutes."]}}